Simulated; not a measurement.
{"material": "amorphous HfSiO₄", "defect": "Cr in place of Hf", "method": "These results are calculated by density functional theory, in the hybrid HSE06 unless a key names another functional. The film is modelled by 6 periodic cells, with no surface, which were chosen from 8 for a low energy, a wide gap and few dangling bonds. First the learned potential PET-MAD-S 1.6 quenched them from the melt at about 70 K/ps, with springs to keep hot anions from pairing. r²SCAN then aged each by keeping whichever of over 100 local disturbances lowered it, and r²SCAN+rVV10 relaxed it to zero stress. Plain r²SCAN then relaxed its atoms once more. Each site is a random Hf atom of a cell. The film only relaxes about the defect, and isn't melted or annealed with it, so an impurity that was there during growth may be bonded otherwise. Our plane-wave PAW DFT code relaxed each charge at fixed volume and spin, first in r²SCAN (500 eV) from distorted starts and from the neighbouring charges' structures, and then in HSE06 (450 eV) from the best of those, and at some sites also from the bond that two holes make in the cell with nothing added, at Γ. Spin–orbit coupling and zero-point motion are left out. Charged cells have Kumagai and Oba's correction, and vertical levels that of Gake et al., both in our own code, with the film's dielectric constants from perturbation theory in r²SCAN, at Γ in one to three of its cells. A carrier that is trapped away from the defect gets a point charge of its own, even in a neutral cell. Where such a neutral has one pair and no spin, the defect's point charge is shifted by the dipole of the ions' moves. With a distant carrier the correction is rough, and can be off by more than the error stated below.", "known_error": "In our tests, mostly on vacancies, H and main-group guests in oxides and nitrides, a site's thermodynamic level in HSE06 moved by 0.05 eV in VASP at the same structures (root mean square), by 0.2 in a cell four times as large, and by 0.2 with 60% more starts, which moved a mean of six sites by 0.1. Most hardly moved, and a few by 1 eV or more. Those starts moved HSE06's vertical levels by 0.4 eV, and formation energies in both HSE06 and r²SCAN by 0.2, apart from two sites in Si₃N₄. Where we compared them, HSE06's gaps of such cells lay from about 1.5 eV under measured ones (SiO₂ and AlN) to about 1 over (Nb₂O₅), so whether a level near an edge is in a real film's gap isn't settled.", "check_against_measurements": "In HSE06, eleven vertical levels in amorphous oxides were 0.9 eV from measured absorption, photoemission and detrapping energies (root mean square), which misses our bar of 0.6, though an absorption also has the attraction that these leave out. The error in a change was 1.2 eV, against 2.1 for predicting none. HSE06's thermodynamic levels in two silicate glasses failed against redox potentials in melts: under 80% of pairs were in order, and changes were worse than predicting none. A melt compensates each charge and these cells don't, and the errors follow the defect's charge, by about 1 eV for each unit.", "definitions": "A level is the Fermi level at which two relaxed charges are equal in energy, whatever barrier lies between them. A vertical level keeps the atoms of its first charge, and has no attraction between electron and hole. Each method's edges are its own highest filled and lowest empty levels of the same cell with nothing added. They can be tail states, and they and the film's own traps can lie on the miscoordinated atoms that a fast quench leaves. U is the level at which a charge gains an electron less that at which it loses one. It is given only at sites where every carrier is on or beside the defect, and the spin on the Cr changes in both steps with no bond between anions made or broken, so its mean needn't be the difference of the mean levels. A carrier counts as spread if under about half of it lies in a sphere of 15 atoms' volume. So small a cell can't hold a shallow, hydrogen-like state. A state with no unpaired electron is spin-restricted. Some vertical levels' final states were also tried with two unpaired electrons, of parallel or opposed spins, and the lowest that is on or beside the defect counts. Each method has its own state of each charge, which is the lowest that it found before any correction, except that one with a spread carrier has to be 0.7 eV lower to count, and one with a carrier trapped elsewhere 0.5 eV. Charges that weren't tried can be lower, as the film itself can trap further carriers. A bond is any contact within 0.45 Å of the covalent radii's sum that no third atom bridges at over 80°. But two cations, or two anions, that have two N or O neighbours in common count as bonded only if they share a filled orbital near the gap. Formation energies have the Fermi level at the method's own valence edge, and exchange atoms with bcc Cr and hcp Hf. They leave out what the glass itself gained, where undoing the defect shows a gain. If the Cr held all the change, its formal valence would be the charge plus 4. An atom's spin or share is that in its Voronoi cell. Where a state lists contacts between the film's cations, two that have an N or O neighbour in common appear only if they share a filled orbital near the gap. A real bond can be missing from that list.", "charges_tried": ["+2", "+1", "0", "−1", "−2"], "site": "2 of 6", "place_angstrom": [2.87, 10.13, 9.76], "bonds_of_the_Hf_that_was_there_in_r2scan": "O at 2.00, O at 2.06, O at 2.08, O at 2.09, O at 2.17, O at 2.31, O at 2.49 Å", "the_host_cells_atoms_by_number_of_bonds_in_r2scan": {"Hf": {"5": 3, "6": 8, "7": 5, "8": 2}, "O": {"2": 35, "3": 32, "4": 5}, "Si": {"4": 18}}, "structure_before_relaxing_made_from_the_r2scan_host": {"lattice_angstrom": [[11.216, -0.168, -0.146], [-0.168, 11.274, -0.493], [-0.139, -0.49, 11.715]], "positions_angstrom": {"Hf1": [1.93, 1.25, 8.39], "Hf2": [2.91, 9.06, 1.54], "Hf3": [10.09, 8.39, 4.92], "Hf4": [0.16, 4.84, 1.02], "Hf5": [9.53, 5.81, 10.0], "Hf6": [6.29, 4.38, 2.33], "Hf7": [3.73, 6.86, 9.02], "Hf8": [10.75, 9.46, 1.72], "Hf9": [5.75, 0.67, 1.84], "Hf10": [1.45, 8.65, 7.02], "Hf11": [9.83, 2.53, 3.53], "Hf12": [9.43, 9.12, 8.58], "Hf13": [6.83, 5.53, 8.17], "Hf14": [1.08, 7.36, 10.75], "Hf15": [6.08, 7.21, 0.32], "Hf16": [0.97, 0.13, 5.03], "Hf17": [6.47, 8.53, 9.3], "O18": [9.74, 5.62, 2.14], "O19": [7.27, 0.01, 6.18], "O20": [1.06, 9.47, 5.3], "O21": [1.35, 10.7, 2.19], "O22": [5.61, 6.73, 10.04], "O23": [9.31, 8.12, 2.23], "O24": [11.22, 6.27, -0.28], "O25": [7.49, 9.39, 7.6], "O26": [4.58, 8.04, 1.12], "O27": [2.6, 1.83, 1.89], "O28": [9.45, 2.21, 8.17], "O29": [4.78, 4.81, 3.42], "O30": [7.71, 4.03, 3.76], "O31": [6.89, 4.81, 6.34], "O32": [3.09, 2.79, 7.92], "O33": [0.94, 1.02, 6.74], "O34": [7.64, 3.45, 0.33], "O35": [2.51, 5.75, 4.5], "O36": [10.19, -0.3, 8.95], "O37": [7.93, 9.89, 9.94], "O38": [8.47, 1.25, 4.09], "O39": [7.17, 4.47, 9.86], "O40": [9.7, 3.88, 11.03], "O41": [3.83, 0.64, 9.33], "O42": [7.16, 6.43, 2.04], "O43": [5.62, 9.14, 5.75], "O44": [0.48, 1.97, 9.48], "O45": [6.55, 2.37, 5.43], "O46": [9.89, 2.95, 1.48], "O47": [4.76, 4.96, 8.35], "O48": [11.25, 4.01, 7.08], "O49": [0.69, 6.78, 6.68], "O50": [2.0, 0.77, -0.49], "O51": [8.05, 7.11, 8.97], "O52": [5.71, 2.35, 10.27], "O53": [11.26, 1.35, 3.76], "O54": [1.95, -0.84, 8.53], "O55": [7.51, 0.28, 1.08], "O56": [3.42, 7.96, 6.87], "O57": [9.55, 10.2, 0.39], "O58": [0.28, 7.05, 3.86], "O59": [8.51, 6.8, -0.02], "O60": [8.97, 4.82, 8.13], "O61": [2.76, 0.8, 4.42], "O62": [4.92, 6.66, 5.15], "O63": [4.0, 4.26, 5.93], "O64": [10.4, 7.92, 9.88], "O65": [4.52, 8.95, 9.31], "O66": [2.79, 6.28, 10.58], "O67": [2.41, 8.95, 11.32], "O68": [0.91, 8.43, 1.08], "O69": [9.02, 3.35, 5.86], "O70": [3.8, 10.9, 1.83], "O71": [0.2, 5.91, 9.16], "O72": [5.77, 7.29, 7.58], "O73": [6.1, 0.27, 3.76], "O74": [1.98, 8.13, 9.0], "O75": [10.45, 9.96, 3.64], "O76": [1.57, 5.7, 2.08], "O77": [9.32, 1.36, 10.7], "O78": [4.89, 0.57, -0.14], "O79": [2.42, 5.34, 7.86], "O80": [9.3, 6.49, 4.73], "O81": [10.82, 4.25, 3.93], "O82": [3.54, 2.85, -0.38], "O83": [6.97, 9.04, -0.13], "O84": [8.25, 8.99, 5.14], "O85": [5.72, 2.57, 1.97], "O86": [-0.79, 8.85, 7.06], "O87": [5.74, 5.06, 0.31], "O88": [2.63, 7.98, 3.17], "O89": [1.11, 3.29, 0.37], "Si90": [7.08, 0.92, 4.85], "Si91": [2.23, 2.15, 0.32], "Si92": [10.29, 5.73, 3.76], "Si93": [9.19, 3.06, 0.0], "Si94": [7.47, 3.69, 5.36], "Si95": [4.91, 7.8, 6.26], "Si96": [8.21, -0.95, 0.35], "Si97": [8.7, 6.79, 1.59], "Si98": [3.6, 4.21, 7.48], "Si99": [6.42, 3.61, 10.97], "Si100": [4.05, 5.35, 4.75], "Si101": [7.13, 9.71, 6.02], "Si102": [10.17, 1.27, 9.29], "Si103": [1.81, 6.64, 3.36], "Si104": [4.61, 1.87, -1.09], "Si105": [2.7, 0.56, 2.85], "Si106": [0.77, 5.55, 7.69], "Si107": [9.69, 3.58, 7.34], "Cr108": [2.87, 10.13, 9.76]}}, "gap_in_hse06_ev": 6.01, "gap_in_r2scan_ev": 4.84, "levels": [{"charges": "+2/+1", "above_valence_edge_in_hse06_ev": 0.45, "below_conduction_edge_in_hse06_ev": 5.56, "above_valence_edge_in_r2scan_ev": 0.03}, {"charges": "+1/0", "above_valence_edge_in_hse06_ev": 1.33, "below_conduction_edge_in_hse06_ev": 4.68, "above_valence_edge_in_r2scan_ev": 1.02}, {"charges": "0/−1", "above_valence_edge_in_hse06_ev": 1.93, "below_conduction_edge_in_hse06_ev": 4.08, "above_valence_edge_in_r2scan_ev": 1.49}, {"charges": "−1/−2", "above_valence_edge_in_hse06_ev": 4.81, "below_conduction_edge_in_hse06_ev": 1.2, "above_valence_edge_in_r2scan_ev": 4.27}], "vertical_levels": [{"from_charge": "+2", "to_charge": "+1", "above_valence_edge_in_hse06_ev": 2.4, "below_conduction_edge_in_hse06_ev": 3.61}, {"from_charge": "+1", "to_charge": "0", "above_valence_edge_in_hse06_ev": 2.5, "below_conduction_edge_in_hse06_ev": 3.51}, {"from_charge": "0", "to_charge": "+1", "above_valence_edge_in_hse06_ev": 0.19, "below_conduction_edge_in_hse06_ev": 5.82}, {"from_charge": "0", "to_charge": "−1", "above_valence_edge_in_hse06_ev": 3.65, "below_conduction_edge_in_hse06_ev": 2.36}, {"from_charge": "−1", "to_charge": "0", "above_valence_edge_in_hse06_ev": 0.63, "below_conduction_edge_in_hse06_ev": 5.38}, {"from_charge": "−1", "to_charge": "−2", "above_valence_edge_in_hse06_ev": 6.35, "below_conduction_edge_in_hse06_ev": -0.34, "notes_on_hse06": ["Here it lies within the conduction band."]}, {"from_charge": "−2", "to_charge": "−1", "above_valence_edge_in_hse06_ev": 3.19, "below_conduction_edge_in_hse06_ev": 2.82}], "u_by_charge_in_hse06_ev": {"0": 0.6, "−1": 2.87}, "states_in_hse06": [{"charge": "+2", "unpaired_electrons": 2, "lowest_of_the_charges_tried_at_fermi_levels": "below 0.45 eV", "formation_energy_in_r2scan_ev": 4.69, "correction_included_in_hse06_ev": 0.34, "bonds_of_the_added_Cr": "O at 1.71, O at 1.81, O at 1.98, O at 2.00, O at 2.06, O at 2.14 Å", "new_bonds_between_anions": ["O50–O54 at 1.42 Å"], "atoms_with_most_spin": [{"atom": "Cr108", "spin": 2.0}], "other_minima": [{"uncorrected_energy_over_this_in_hse06_ev": -0.12, "unpaired_electrons": 2, "carriers": "some trapped elsewhere in the film"}, {"uncorrected_energy_over_this_in_hse06_ev": 0.34, "unpaired_electrons": 0}], "unpaired_electrons_tried_in_either_method": [0, 2], "starts": {"HSE06": 3, "r²SCAN": 18}, "largest_force_ev_per_angstrom": 0.018, "relaxed_positions_of_atoms_that_moved_over_0.15_angstrom": {"Hf1": [2.03, 1.36, 8.7], "Hf3": [9.72, 8.34, 4.78], "Hf4": [0.16, 5.03, 0.97], "Hf10": [1.39, 8.45, 6.9], "Hf12": [9.45, 9.25, 8.43], "Hf14": [1.0, 7.65, 10.61], "Hf16": [1.15, 0.09, 5.25], "O20": [1.68, 9.56, 5.42], "O23": [9.33, 8.14, 2.4], "O24": [11.26, 6.44, -0.38], "O33": [1.21, 0.67, 7.12], "O39": [7.04, 4.31, 9.81], "O41": [3.87, 0.3, 9.23], "O43": [5.42, 9.21, 5.91], "O44": [0.44, 2.12, 9.57], "O49": [0.73, 6.63, 6.57], "O50": [1.38, 0.79, -0.1], "O52": [5.61, 2.2, 10.42], "O53": [11.27, 1.31, 4.06], "O54": [1.74, -0.14, 10.36], "O56": [3.4, 7.71, 7.0], "O57": [9.49, 10.17, 0.53], "O64": [10.34, 8.04, 9.75], "O66": [2.65, 6.55, 10.42], "O67": [2.52, 9.12, 11.23], "O68": [0.93, 8.64, 0.94], "O71": [0.17, 6.08, 9.06], "O74": [1.9, 8.75, 8.86], "O75": [10.67, 9.85, 3.82], "O76": [1.56, 5.87, 2.04], "O78": [4.74, 0.37, -0.16], "O82": [3.26, 2.51, -0.72], "O84": [7.93, 8.94, 5.06], "O86": [-0.79, 8.87, 6.83], "O89": [1.21, 3.51, 0.44], "Si91": [2.11, 2.22, 0.4], "Si101": [6.95, 9.75, 6.04], "Si104": [4.56, 1.63, -1.17], "Cr108": [3.15, 9.95, 9.86]}}, {"charge": "+1", "unpaired_electrons": 1, "carriers": "on or beside the defect", "lowest_of_the_charges_tried_at_fermi_levels": "above 0.45 eV and below 1.33 eV", "formation_energy_in_r2scan_ev": 4.72, "correction_included_in_hse06_ev": -0.02, "bonds_of_the_added_Cr": "O at 1.58, O at 1.77, O at 1.92, O at 1.99, O at 2.01, O at 2.08 Å", "atoms_with_most_spin": [{"atom": "Cr108", "spin": 1.16}, {"atom": "O67", "spin": -0.19, "from_the_added_atom_angstrom": 1.6, "bonds": "Cr at 1.58, Hf at 2.29, Hf at 2.85 Å"}], "other_minima": [{"uncorrected_energy_over_this_in_hse06_ev": 0.27, "unpaired_electrons": 3, "carriers": "some trapped elsewhere in the film"}, {"uncorrected_energy_over_this_in_hse06_ev": 0.71, "unpaired_electrons": 3}, {"uncorrected_energy_over_this_in_hse06_ev": 1.78, "unpaired_electrons": 1}], "unpaired_electrons_tried_in_either_method": [1, 3], "starts": {"HSE06": 4, "r²SCAN": 17}, "largest_force_ev_per_angstrom": 0.042, "relaxed_positions_of_atoms_that_moved_over_0.15_angstrom": {"Hf1": [2.02, 1.2, 8.57], "Hf2": [3.14, 8.69, 1.07], "Hf5": [9.36, 5.68, 10.03], "Hf7": [3.66, 7.0, 9.07], "Hf9": [5.57, 0.65, 1.85], "Hf14": [0.78, 7.39, 10.61], "Hf15": [6.29, 7.11, 0.27], "O21": [0.97, 11.11, 1.96], "O26": [4.91, 7.93, 1.27], "O27": [2.91, 1.67, 1.63], "O29": [4.77, 4.71, 3.54], "O33": [1.27, 0.67, 6.88], "O35": [2.57, 5.92, 4.43], "O39": [7.24, 4.61, 10.01], "O41": [4.07, 0.66, 9.21], "O44": [0.45, 2.09, 9.39], "O50": [2.2, 1.05, -0.92], "O52": [5.95, 2.35, 10.21], "O53": [11.18, 1.46, 4.26], "O54": [2.31, -1.0, 8.82], "O55": [7.3, 0.22, 1.06], "O57": [9.42, 10.29, 0.42], "O61": [2.78, 0.66, 4.19], "O63": [3.79, 4.35, 6.03], "O64": [10.25, 8.05, 9.88], "O66": [2.85, 6.98, 11.01], "O67": [2.63, 9.54, 10.96], "O68": [0.98, 8.76, 0.73], "O70": [3.64, 10.63, 1.63], "O71": [-0.03, 5.92, 9.15], "O74": [1.8, 7.8, 8.92], "O79": [2.3, 5.31, 8.09], "O82": [3.78, 2.97, -0.5], "O88": [2.57, 8.05, 2.83], "O89": [1.32, 3.35, 0.35], "Si91": [2.46, 2.26, 0.16], "Si98": [3.48, 4.24, 7.61], "Si104": [4.8, 1.93, -1.21], "Si105": [2.62, 0.41, 2.62], "Cr108": [3.18, 10.4, 9.76]}}, {"charge": "0", "unpaired_electrons": 2, "carriers": "on or beside the defect", "lowest_of_the_charges_tried_at_fermi_levels": "above 1.33 eV and below 1.93 eV", "formation_energy_in_r2scan_ev": 5.73, "bonds_of_the_added_Cr": "O at 1.71, O at 1.83, O at 2.00, O at 2.01, O at 2.04, O at 2.11 Å", "atoms_with_most_spin": [{"atom": "Cr108", "spin": 1.99}], "unpaired_electrons_tried_in_either_method": [0, 2], "starts": {"HSE06": 1, "r²SCAN": 11}, "largest_force_ev_per_angstrom": 0.042, "relaxed_positions_of_atoms_that_moved_over_0.15_angstrom": {"Hf1": [2.02, 1.18, 8.57], "Hf2": [3.1, 8.73, 1.0], "Hf5": [9.37, 5.71, 10.01], "Hf7": [3.64, 6.97, 9.13], "Hf9": [5.57, 0.63, 1.85], "Hf14": [0.79, 7.49, 10.61], "Hf15": [6.28, 7.1, 0.26], "O21": [0.98, 11.05, 2.01], "O26": [4.89, 7.97, 1.2], "O27": [2.81, 1.7, 1.65], "O33": [1.26, 0.71, 6.85], "O35": [2.57, 5.96, 4.42], "O39": [7.23, 4.57, 10.0], "O41": [4.05, 0.66, 9.22], "O44": [0.44, 2.09, 9.36], "O50": [2.14, 1.06, -0.91], "O52": [5.93, 2.32, 10.24], "O53": [11.17, 1.46, 4.22], "O54": [2.25, -1.0, 8.78], "O55": [7.31, 0.2, 1.07], "O61": [2.78, 0.68, 4.19], "O63": [3.76, 4.36, 6.01], "O64": [10.24, 8.09, 9.9], "O66": [2.82, 6.85, 11.0], "O67": [2.42, 9.41, 11.02], "O68": [0.91, 8.66, 0.82], "O70": [3.65, 10.66, 1.63], "O71": [-0.05, 5.98, 9.12], "O74": [1.8, 7.79, 8.9], "O79": [2.27, 5.31, 8.07], "O82": [3.75, 2.96, -0.48], "O88": [2.6, 8.09, 2.81], "O89": [1.29, 3.38, 0.31], "Si91": [2.42, 2.26, 0.16], "Si98": [3.46, 4.24, 7.59], "Si103": [1.85, 6.76, 3.23], "Si104": [4.77, 1.9, -1.19], "Si105": [2.61, 0.42, 2.62], "Cr108": [3.1, 10.39, 9.8]}}, {"charge": "−1", "unpaired_electrons": 3, "carriers": "on or beside the defect", "lowest_of_the_charges_tried_at_fermi_levels": "above 1.93 eV and below 4.81 eV", "formation_energy_in_r2scan_ev": 7.22, "correction_included_in_hse06_ev": 0.32, "bonds_of_the_added_Cr": "O at 1.94, O at 1.96, O at 2.02, O at 2.02, O at 2.02, O at 2.21 Å", "atoms_with_most_spin": [{"atom": "Cr108", "spin": 2.83}], "unpaired_electrons_tried_in_either_method": [1, 3], "starts": {"HSE06": 1, "r²SCAN": 16}, "largest_force_ev_per_angstrom": 0.038, "relaxed_positions_of_atoms_that_moved_over_0.15_angstrom": {"Hf1": [2.0, 1.13, 8.62], "Hf2": [2.9, 9.11, 1.34], "Hf3": [10.26, 8.35, 5.01], "Hf10": [1.55, 8.72, 7.11], "O33": [1.16, 0.79, 6.88], "O41": [4.01, 0.63, 9.34], "O43": [5.73, 9.06, 5.68], "O50": [2.12, 0.98, -0.75], "O52": [5.88, 2.3, 10.33], "O53": [11.23, 1.37, 3.97], "O54": [2.14, -0.96, 8.78], "O67": [2.35, 9.06, 11.12], "O74": [1.88, 7.77, 8.85], "O82": [3.72, 2.9, -0.34], "O84": [8.4, 8.97, 5.22], "O88": [2.65, 8.04, 3.01], "O89": [1.24, 3.41, 0.25], "Si91": [2.34, 2.25, 0.23], "Cr108": [3.12, 10.33, 9.88]}}, {"charge": "−2", "unpaired_electrons": 4, "carriers": "on or beside the defect", "lowest_of_the_charges_tried_at_fermi_levels": "above 4.81 eV", "formation_energy_in_r2scan_ev": 11.49, "correction_included_in_hse06_ev": 1.01, "bonds_of_the_added_Cr": "O at 1.97, O at 2.07, O at 2.08, O at 2.10, O at 2.31 Å", "atoms_with_most_spin": [{"atom": "Cr108", "spin": 3.68}], "unpaired_electrons_tried_in_either_method": [0, 2, 4], "starts": {"HSE06": 1, "r²SCAN": 15}, "largest_force_ev_per_angstrom": 0.016, "relaxed_positions_of_atoms_that_moved_over_0.15_angstrom": {"Hf1": [1.99, 1.1, 8.57], "Hf2": [2.9, 9.09, 1.38], "O33": [1.1, 0.97, 6.78], "O50": [2.03, 0.93, -0.71], "O52": [5.75, 2.46, 10.16], "O55": [7.62, 0.18, 1.24], "O67": [2.31, 8.93, 11.2], "O74": [1.87, 7.8, 8.86], "O78": [5.26, 0.79, -0.07], "O85": [5.82, 2.56, 2.14], "O89": [1.2, 3.39, 0.27], "Cr108": [3.05, 10.23, 9.92]}}]}